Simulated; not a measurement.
{"material": "Bi(0001) on ZrSi(111) (FeB structure)", "family": "metal films on silicides and a germanide", "design": {"metal": "Bi(0001)", "substrate": "ZrSi(111)"}, "interface": "Bi(0001) on ZrSi(111) (FeB structure)", "metal_structure": "α-arsenic", "model": "A clean film on a clean face, at 0 K. It is strained to a common cell with at least six of its atoms to a layer, and never to a smaller one or a multiple of that, even where the two lattices match, so it usually meets the face at many different sites. The work of adhesion is the work to part them, or twice the metal's surface energy if that is less. The contact angle follows from it by the Young–Dupré equation.", "method": "r²SCAN+rVV10 with PAW at 450 eV, in the DFT code. The learned potential PET-MAD searched for the face's reconstruction and the film's placing, and DFT relaxed the lowest that it found, with the ceramic's lower half held and the film's outer layers rigid. There is no dipole correction. The metal's surface energy is for the film's own strain, by r²SCAN+rVV10, with its own PAW datasets and a smooth cutoff centred on 330 eV. The crystal was strained in the plane as the film is, and its planes' spacing was relaxed. A slab of eight such planes, with one cell in the plane and so no room to reconstruct, was relaxed along its normal, and counted from that crystal. Left free, its planes had moved sideways by under 0.5 Å. With no strain that method gives 0.31 J/m², against 0.31 at 450 eV in the DFT code. Each material's crystal, the ceramic's surface energy and an insulator's band edges were calculated once beforehand, and aren't among this design's timed runs. The crystals and edges are from the DFT code, and a surface energy whose method isn't given above is from the DFT code.", "check_against_measurements": {"summary": "No measurement of wetting was found for these crystals, so the values are unchecked. On insulating oxides and halides, the same method's changes were 0.73 J/m² off, against 0.84 for predicting none.", "properties": {}}, "warnings": ["There is no spin–orbit coupling, which weakens the bonds of metallic bismuth, and lowers the conduction edge of a compound of lead or bismuth."], "caution": "Some of these results are doubtful; see the notes after them.", "work_of_adhesion_J_per_m2": 0.52, "work_to_part_J_per_m2": 0.89, "work_to_part_before_sides_relax_J_per_m2": 1.05, "work_to_part_by_PET_MAD_J_per_m2": 0.64, "given_back_as_sides_relax_J_per_m2": {"film": 0.13, "ceramic": 0.03}, "contact_angle_degrees": 0, "metal_surface_energy_J_per_m2": 0.26, "ceramic_surface_energy_mean_of_both_faces_J_per_m2": 2.1, "first_layer_above_highest_ceramic_atom_angstrom": 1.91, "first_layer_to_nearest_ceramic_atom": {"Bi–Si": {"least_angstrom": 2.94, "mean_angstrom": 3.24, "film_atoms": 6, "film_atoms_near_the_least": 4, "near_means_within_angstrom": 0.35}, "Bi–Zr": {"least_angstrom": 3.06, "mean_angstrom": 3.24, "film_atoms": 6, "film_atoms_near_the_least": 5, "near_means_within_angstrom": 0.35}}, "in_the_top_angstrom_of_a_cell_of_the_bare_face": "2 Si and 1 Zr", "area_angstrom2": 99.6, "film_principal_strains": [-0.0238, -0.039], "angle_as_laid_between_film_shortest_in_plane_bond_and_face_shortest_repeat_degrees": 0.0, "k_mesh": [3, 2, 1], "crystals": ["ZrSi is indexed in Pnma, with a = 6.993 Å, b = 3.785 Å, c = 5.306 Å, as DFT relaxed it. It started from the Materials Project's entry mp-893, which PET-MAD relaxed first.", "Bi is indexed in R-3m, with a = 4.521 Å, c = 12.034 Å, as DFT relaxed it. It started from the Crystallography Open Database's entry 9009658, which PET-MAD relaxed first."], "structure_relaxed_by_PET_MAD": {"cell_angstrom": [[-6.15, -6.264, 0.0], [9.754, -6.264, 0.0], [0.0, 0.0, 30.981]], "elements": ["Si", "Si", "Zr", "Zr", "Si", "Si", "Zr", "Zr", "Zr", "Zr", "Si", "Si", "Zr", "Zr", "Si", "Si", "Si", "Si", "Zr", "Zr", "Si", "Si", "Zr", "Zr", "Zr", "Zr", "Si", "Si", "Zr", "Zr", "Si", "Si", "Si", "Si", "Zr", "Zr", "Si", "Si", "Zr", "Zr", "Zr", "Zr", "Si", "Si", "Zr", "Zr", "Si", "Si", "Bi", "Bi", "Bi", "Bi", "Bi", "Bi", "Bi", "Bi", "Bi", "Bi", "Bi", "Bi", "Bi", "Bi", "Bi", "Bi", "Bi", "Bi", "Bi", "Bi", "Bi", "Bi", "Bi", "Bi", "Bi", "Bi", "Bi", "Bi", "Bi", "Bi", "Bi", "Bi", "Bi", "Bi", "Bi", "Bi"], "positions_angstrom": [[8.103, -6.78, 5.5], [0.151, -6.78, 5.5], [5.53, -6.273, 6.171], [-2.422, -6.273, 6.171], [-4.617, -4.731, 6.109], [3.336, -4.731, 6.109], [-2.462, -2.905, 6.548], [-0.66, -9.169, 6.548], [0.643, -4.364, 6.793], [2.445, -10.628, 6.793], [4.614, -8.758, 6.846], [2.812, -2.494, 6.846], [2.385, -7.138, 7.169], [0.583, -0.874, 7.169], [7.74, -6.841, 7.834], [-0.212, -6.841, 7.834], [-1.596, -4.846, 8.235], [6.356, -4.846, 8.235], [-4.246, -4.543, 8.864], [3.706, -4.543, 8.864], [3.265, -9.238, 8.987], [1.463, -2.975, 8.987], [5.52, -7.413, 9.283], [-2.432, -7.413, 9.283], [-1.146, -2.515, 9.578], [0.66, -8.779, 9.585], [2.891, -6.986, 9.885], [1.082, -0.725, 9.878], [0.664, -5.408, 9.979], [2.465, -11.669, 9.985], [-1.984, -5.086, 10.61], [5.975, -5.076, 10.639], [6.374, -9.38, 10.987], [4.591, -3.12, 11.013], [3.756, -9.057, 11.712], [1.975, -2.802, 11.676], [-0.245, -1.193, 11.956], [1.531, -7.43, 11.947], [-4.215, -5.603, 12.103], [3.741, -5.617, 12.11], [6.85, -7.054, 12.301], [-1.131, -7.042, 12.337], [1.047, -5.202, 12.747], [2.874, -11.466, 12.724], [-1.168, -3.677, 12.72], [0.657, -9.928, 12.814], [5.992, -9.454, 13.318], [4.162, -3.178, 13.342], [-0.727, -7.186, 15.409], [-3.857, -10.445, 15.452], [0.24, -12.082, 15.083], [4.995, -12.553, 15.202], [-2.644, -14.694, 14.898], [1.971, -15.789, 15.747], [-3.091, -7.982, 17.171], [-6.069, -11.316, 17.496], [-2.127, -12.421, 16.999], [2.526, -13.078, 16.952], [1.031, -9.444, 16.424], [-0.823, -16.284, 16.862], [-2.374, -5.648, 19.857], [-5.449, -8.78, 19.857], [-1.172, -9.824, 19.857], [3.104, -10.868, 19.857], [-4.248, -12.956, 19.857], [0.029, -14.0, 19.857], [-0.548, -7.388, 21.47], [-3.623, -10.52, 21.47], [0.653, -11.564, 21.47], [4.93, -12.608, 21.47], [-2.422, -14.696, 21.47], [1.854, -15.74, 21.47], [-2.998, -8.084, 23.868], [-6.074, -11.216, 23.868], [-1.797, -12.26, 23.868], [2.479, -13.304, 23.868], [1.278, -9.128, 23.868], [-0.596, -16.436, 23.868], [-2.374, -5.648, 25.481], [-5.449, -8.78, 25.481], [-1.172, -9.824, 25.481], [3.104, -10.868, 25.481], [-4.248, -12.956, 25.481], [0.029, -14.0, 25.481]]}, "structure_relaxed_by_DFT": {"cell_angstrom": [[-6.15, -6.264, 0.0], [9.754, -6.264, 0.0], [0.0, 0.0, 30.981]], "elements": ["Si", "Si", "Zr", "Zr", "Si", "Si", "Zr", "Zr", "Zr", "Zr", "Si", "Si", "Zr", "Zr", "Si", "Si", "Si", "Si", "Zr", "Zr", "Si", "Si", "Zr", "Zr", "Zr", "Zr", "Si", "Si", "Zr", "Zr", "Si", "Si", "Si", "Si", "Zr", "Zr", "Si", "Si", "Zr", "Zr", "Zr", "Zr", "Si", "Si", "Zr", "Zr", "Si", "Si", "Bi", "Bi", "Bi", "Bi", "Bi", "Bi", "Bi", "Bi", "Bi", "Bi", "Bi", "Bi", "Bi", "Bi", "Bi", "Bi", "Bi", "Bi", "Bi", "Bi", "Bi", "Bi", "Bi", "Bi", "Bi", "Bi", "Bi", "Bi", "Bi", "Bi", "Bi", "Bi", "Bi", "Bi", "Bi", "Bi"], "positions_angstrom": [[8.103, -6.78, 5.5], [0.151, -6.78, 5.5], [5.53, -6.273, 6.171], [-2.422, -6.273, 6.171], [-4.617, -4.731, 6.109], [3.336, -4.731, 6.109], [-2.462, -2.905, 6.548], [-0.66, -9.169, 6.548], [0.643, -4.364, 6.793], [2.445, -10.628, 6.793], [4.614, -8.758, 6.846], [2.812, -2.494, 6.846], [2.385, -7.138, 7.169], [0.583, -0.874, 7.169], [7.74, -6.841, 7.834], [-0.212, -6.841, 7.834], [-1.596, -4.846, 8.235], [6.356, -4.846, 8.235], [-4.246, -4.543, 8.864], [3.706, -4.543, 8.864], [3.265, -9.238, 8.987], [1.463, -2.975, 8.987], [5.52, -7.413, 9.283], [-2.432, -7.413, 9.283], [-1.15, -2.52, 9.576], [0.664, -8.786, 9.582], [2.896, -6.98, 9.883], [1.087, -0.721, 9.876], [0.658, -5.41, 9.961], [2.46, -11.665, 9.972], [-1.993, -5.1, 10.624], [5.973, -5.076, 10.648], [6.371, -9.379, 11.014], [4.578, -3.11, 11.019], [3.763, -9.044, 11.704], [1.955, -2.799, 11.658], [-0.28, -1.209, 11.978], [1.524, -7.461, 11.971], [-4.238, -5.614, 12.097], [3.736, -5.606, 12.103], [6.813, -7.036, 12.343], [-1.13, -7.034, 12.336], [1.049, -5.236, 12.711], [2.866, -11.499, 12.722], [-1.171, -3.677, 12.726], [0.63, -9.929, 12.834], [5.989, -9.472, 13.333], [4.147, -3.156, 13.345], [-0.837, -7.258, 15.401], [-4.013, -10.409, 15.248], [0.179, -12.095, 15.118], [4.929, -12.576, 15.183], [-2.722, -14.708, 14.826], [1.852, -15.883, 15.728], [-3.177, -8.045, 17.135], [-6.103, -11.36, 17.402], [-2.286, -12.391, 16.887], [2.48, -13.177, 16.923], [0.99, -9.459, 16.42], [-0.939, -16.313, 16.862], [-2.398, -5.674, 19.636], [-5.473, -8.806, 19.636], [-1.196, -9.85, 19.636], [3.08, -10.894, 19.636], [-4.272, -12.982, 19.636], [0.005, -14.026, 19.636], [-0.572, -7.414, 21.249], [-3.647, -10.546, 21.249], [0.63, -11.59, 21.249], [4.906, -12.634, 21.249], [-2.446, -14.722, 21.249], [1.831, -15.766, 21.249], [-3.022, -8.11, 23.647], [-6.097, -11.242, 23.647], [-1.821, -12.286, 23.647], [2.455, -13.33, 23.647], [1.254, -9.154, 23.647], [-0.62, -16.462, 23.647], [-2.398, -5.674, 25.26], [-5.473, -8.806, 25.26], [-1.196, -9.85, 25.26], [3.08, -10.894, 25.26], [-4.272, -12.982, 25.26], [0.005, -14.026, 25.26]]}, "work_of_adhesion_is_capped": "The calculated work to part is larger than the metal's own work of cohesion, so the work of adhesion is the latter. The work to part is the interface's, and a margin of under about 0.1 J/m² doesn't settle which would break first.", "notes_on_the_results": {"warnings": ["To fit the cell, the film's area is reduced by over 5%. The metal's surface energy is that strained film's. The comparison with measurements used unstrained ones, so it doesn't test this one.", "The work to part, the contact angle and any cap on the work of adhesion are the strained film's too. A thick film or a drop would shed the strain, and its values would need a less strained cell."]}, "run_times": ["search of a film's placings with PET-MAD (84 atoms): 79 s on 16 vCPUs (AMD EPYC).", "r²SCAN+rVV10 relaxation of a slab, 5 runs (36 to 84 atoms): 22 to 153 s each on 16 vCPUs (AMD EPYC, Intel Xeon).", "r²SCAN+rVV10 relaxation of a metal's crystal and slab, 4 runs (2 to 8 atoms): 14 to 87 s each on 16 vCPUs (AMD EPYC, Intel Xeon)."]}